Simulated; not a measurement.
{"series": "Core levels of the products of the adsorption of the hydrogen halides on AlN(0001), with three F for every four top Al atoms", "what_changes": "the halogen", "about": "These values are gathered from the members' own records, and the series may have further members that aren't given here. A pair of members is compared in the methods that have both. The methods disagree on it if two put it in opposite orders, each by more than any stated margin, and it's otherwise too close to tell if one is within that margin. Signs are counted likewise. A percentage is null where the mean size is within the margin. Agreement between methods doesn't show that they're right.", "quantities": [{"quantity": "shift of the named atom's line from the free molecule's, in eV", "methods_and_checks": ["Plane-wave PAW DFT in VASP 6.6.1, as the difference of total energies with and without a core hole, corrected on a surface for the hole's periodic images. Each functional takes the same structure, which r²SCAN+rVV10 in our DFT code relaxed, mostly from a learned potential's proposal. Each element's binding energies are tied to one measured line, so the functionals' agreement on their size shows little, and it's their changes between members that test them. The runs have a frozen core, and on our test molecules r²SCAN's 2p shifts of Al, Si, P and S were on average 6 to 7% larger than all-electron PySCF's, by up to 0.6 eV, and some metals' were off by as large a share or more. A small shift whose initial- and final-state parts nearly cancel can be off by a larger one. A member with unlike atoms of an element gives the sort that its note names. Unless the quantity names an element, that atom can be of another element from one member to the next, as the one that binds comes first. Outside metals each face has its own zero, its vacuum level, so a change of binding energy between faces includes that of their potentials, and spectra wouldn't show it as it stands. Members can differ in their site and coverage, and their own records have the known errors."], "members": [{"member": "HCl", "note": "2p3/2 of Cl, bonded to Al of the surface; counted from free HCl's Cl bonded to H; its own record has a doubt; its sort is unchecked against measurements", "r²SCAN": -1.72, "HSE06": -1.71, "PBEsol": -1.73}, {"member": "HBr", "note": "3d5/2 of Br, bonded to Al of the surface; counted from free HBr's Br bonded to H; its own record has a doubt; its sort is unchecked against measurements", "r²SCAN": -1.5, "HSE06": -1.48, "PBEsol": -1.5}], "agreement": {"margin": 0.1, "all methods": {"on_each_member's_sign": {"agree": 2, "disagree": 0}, "on_each_pair's_order": {"agree": 1, "disagree": 0}}, "HSE06 against r²SCAN": {"on_each_member's_sign": {"agree": 2, "disagree": 0}, "on_each_pair's_order": {"agree": 1, "disagree": 0}, "mean_difference": 0.015, "mean_absolute_difference_as_percent_of_the_mean_size": 0.9, "mean_absolute_difference_in_changes_between_members_as_percent_of_their_mean_size": 4.5}, "PBEsol against r²SCAN": {"on_each_member's_sign": {"agree": 2, "disagree": 0}, "on_each_pair's_order": {"agree": 1, "disagree": 0}, "mean_difference": -0.005, "mean_absolute_difference_as_percent_of_the_mean_size": 0.3, "mean_absolute_difference_in_changes_between_members_as_percent_of_their_mean_size": 4.5}}}, {"quantity": "shift from the substrate's own line, of a surface atom that the species has changed, in eV", "methods_and_checks": ["Plane-wave PAW DFT in VASP 6.6.1, as the difference of total energies with and without a core hole, corrected on a surface for the hole's periodic images. Each functional takes the same structure, which r²SCAN+rVV10 in our DFT code relaxed, mostly from a learned potential's proposal. Each element's binding energies are tied to one measured line, so the functionals' agreement on their size shows little, and it's their changes between members that test them. The runs have a frozen core, and on our test molecules r²SCAN's 2p shifts of Al, Si, P and S were on average 6 to 7% larger than all-electron PySCF's, by up to 0.6 eV, and some metals' were off by as large a share or more. A small shift whose initial- and final-state parts nearly cancel can be off by a larger one. A member with unlike atoms of an element gives the sort that its note names. Unless the quantity names an element, that atom can be of another element from one member to the next, as the one that binds comes first. Outside metals each face has its own zero, its vacuum level, so a change of binding energy between faces includes that of their potentials, and spectra wouldn't show it as it stands. Members can differ in their site and coverage, and their own records have the known errors."], "members": [{"member": "HCl", "note": "2p3/2 of surface Al bonded to 3 N, and to Cl of the species; its own record has a doubt; its sort is unchecked against measurements. Its polar slab has a field that, by a PBEsol test of one ending, lowers the top's lines against the substrate's own by roughly 0.55 eV, which can be most of a shift.", "r²SCAN": 0.19, "HSE06": 0.18, "PBEsol": 0.17}, {"member": "HBr", "note": "2p3/2 of surface Al bonded to 3 N, and to Br of the species; its own record has a doubt; its sort is unchecked against measurements. Its polar slab has a field that, by a PBEsol test of one ending, lowers the top's lines against the substrate's own by roughly 0.55 eV, which can be most of a shift.", "r²SCAN": 0.26, "HSE06": 0.26, "PBEsol": 0.24}], "agreement": {"margin": 0.1, "all methods": {"on_each_member's_sign": {"agree": 2, "disagree": 0}, "on_each_pair's_order": {"agree": 0, "disagree": 0, "too_close_to_tell": 1}}, "HSE06 against r²SCAN": {"on_each_member's_sign": {"agree": 2, "disagree": 0}, "on_each_pair's_order": {"agree": 0, "disagree": 0, "too_close_to_tell": 1}, "mean_difference": -0.005, "mean_absolute_difference_as_percent_of_the_mean_size": 2.2, "mean_absolute_difference_in_changes_between_members_as_percent_of_their_mean_size": null}, "PBEsol against r²SCAN": {"on_each_member's_sign": {"agree": 2, "disagree": 0}, "on_each_pair's_order": {"agree": 0, "disagree": 0, "too_close_to_tell": 1}, "mean_difference": -0.02, "mean_absolute_difference_as_percent_of_the_mean_size": 8.9, "mean_absolute_difference_in_changes_between_members_as_percent_of_their_mean_size": null}}}]}